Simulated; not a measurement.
{"formula": "LaTaON2", "space_group": "P2_1/c", "property": "elastic stiffness", "method": {"name": "r²SCAN, from the stresses under small strains with the atoms relaxed, at 0 K", "program": "dft", "known_error": "In our tests of r²SCAN on semiconductors and insulators without moments, the bulk modulus was typically 6% from the measured one (167 crystals), and the shear modulus 4%, mostly too high (57)."}, "notes": ["The values leave out spin–orbit coupling.", "The remaining notes are on the crystal's structure and ground state.", "The gap in r²SCAN is typically 20 to 30% too narrow, by our tests."], "caution": "Some of these results are doubtful; see the notes after them.", "structure": {"cell": {"a": 5.694, "b": 5.665, "c": 8.179, "beta": 90.03}, "sites": [["La", "4e", 0.2417, 0.2493, 0], ["Ta", "4e", 0.2631, 0.7459, 0.7497], ["O", "4e", 0.0638, 0.0708, 0.7488], ["N", "4e", 0.2211, 0.747, 0.5001], ["N", "4e", 0.4482, 0.0469, 0.2513]], "relaxed_in": "r²SCAN", "starting_structure": "a calculated one from the Open Quantum Materials Database"}, "values": {"bulk_modulus_GPa": null, "shear_modulus_GPa": null, "young_modulus_GPa": null, "poisson_ratio": null, "elastically_stable": null, "elastic_constants_GPa": null, "density_g_per_cm3": 9.16}, "ground_state": {"method": "r²SCAN", "program": "dft", "energy_above_hull_meV_per_atom": 0, "magnetic_order": "none"}, "notes_on_the_results": {"notes": ["Two cells with opposite strains lie on average 0.11 meV per atom lower than they would if their stress were linear in the strain, so the stresses give no reliable elastic constants. That happens where the structure is a shallow saddle at 0 K, so that a small strain of either sign tips its atoms off their places.", "A linear fit to the stresses all the same gives, in GPa, C₁₁ = 340, C₁₂ = 106, C₁₃ = 169, C₂₂ = 335, C₂₃ = 157, C₃₃ = 421, C₄₄ = 134, C₅₅ = 98.0, C₆₆ = 104, C₁₅ = −0.1, C₂₅ = 6.5, C₃₅ = −3.4, C₄₆ = −0.1 (atoms relaxed under strains of about 1%, x along a and y in the plane of a and b). Hill's mean of those gives a bulk modulus of 214 GPa and a shear modulus of 110 GPa. These numbers may be far off, and don't count as results.", "The remaining notes are on the crystal's structure and ground state.", "The crystal's structure is within 0.1 Å of space group Pbcm."]}, "run_times": {"this_property": ["r²SCAN relaxation in a fixed cell for the elastic constants, 9 runs (20 atoms, 72 k-points): from 17 s to 37 s (both of those: 7 steps) on 16 vCPUs (AMD EPYC), summing to 3.9 min."]}}